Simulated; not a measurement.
{"formula": "K2CuPt2O6", "space_group": "C2/m", "property": "electric field gradients and quadrupole couplings", "method": {"name": "r²SCAN+U (U = 3 eV on Cu)", "program": "dft", "known_error": "In our tests on 74 crystals, none a known magnet or with a U, 83 quadrupole couplings lay typically 10% from the measured ones, but small ones can be far off, and in four salts with nearly degenerate d orbitals Fe's Mössbauer splittings were mostly 1.6 to 3 times too large."}, "notes": ["The gradients are for atoms at rest. Vzz is the tensor's principal value of largest size. A coupling is the size of eQVzz/h, for the isotope's tabulated quadrupole moment Q (Stone, IAEA, INDC(NDS)-0833, 2021). A site's number counts its element's sites in the structure's order.", "Spin–orbit coupling is left out, which can move the gradients at and beside Pt. In our tests it moved some heavy elements' by next to nothing, and Bi's in Bi₂Se₃ by over half.", "The gradients are those of the magnetic state, whose order, uneven filling of the orbitals or slight distortion can give a site a gradient or an asymmetry that the structure's symmetry forbids. Where it makes a site's atoms differ, the largest is given. An NQR line leaves out the hyperfine field of that order, which would split it.", "The remaining notes are on the crystal's structure and ground state.", "In our tests on ten oxides and oxychlorides of divalent Cu, the gap in r²SCAN with a U missed measured ones by 0.4 eV on average, and was from 1.0 too narrow to 0.4 too wide.", "r²SCAN+U can choose the wrong magnetic order, or give one to a crystal that really has none.", "Where Cu is beyond divalent, the gap and the moments can be false: r²SCAN with a U gave both to LaCuO₃, whose films are paramagnetic metals (Wang et al., arXiv:2504.07369, 2025)."], "caution": "The crystal's structure or ground state is in some doubt; see the notes after the results.", "values": {"sites": {"K": {"Vzz_1e21_V_per_m2": -4.71, "asymmetry": 0.11, "isotope": "39K", "quadrupole_coupling_size_MHz": 6.87, "highest_NQR_line_MHz": 3.44}, "Cu": {"Vzz_1e21_V_per_m2": 23.3, "asymmetry": 0.2, "Vzz_axis": "towards a neighbouring O", "isotope": "63Cu", "quadrupole_coupling_size_MHz": 124, "highest_NQR_line_MHz": 62.5}, "Pt": {"Vzz_1e21_V_per_m2": null}, "O1": {"Vzz_1e21_V_per_m2": -8.53, "asymmetry": 0.69, "isotope": "17O", "quadrupole_coupling_size_MHz": 5.28, "highest_NQR_line_MHz": 1.47}, "O2": {"Vzz_1e21_V_per_m2": -11.6, "asymmetry": 0.62, "isotope": "17O", "quadrupole_coupling_size_MHz": 7.17, "highest_NQR_line_MHz": 2.02}}}, "structure": {"cell": {"a": 5.311, "b": 9.559, "c": 6.248, "beta": 105.86}, "sites": [["K", "4g", 0, 0.1596, 0], ["Cu", "2c", 0, 0, 0.5], ["Pt", "4h", 0, 0.3341, 0.5], ["O", "4i", 0.2776, 0, 0.3416], ["O", "8j", 0.2242, 0.177, 0.6695]], "relaxed_in": "r²SCAN+U (U = 3 eV on Cu)", "starting_structure": "a calculated one from the Alexandria database"}, "ground_state": {"method": "r²SCAN+U", "program": "dft", "energy_above_hull_meV_per_atom": 0, "magnetic_order": "ferromagnetic", "kind_of_order_is_decided_in_this_method": false}, "notes_on_the_results": {"notes": ["In 10²¹ V/m², Vzz comes out as −2.64 (asymmetry 0.28) at Pt. That isn't given as a value, since it's what is left of large parts that cancel, on which our codes have disagreed.", "By Löwdin's projections, Cu's d orbitals hold 9.28 electrons, and dxy + dx²−y² − (dxz + dyz)/2 − dz² is +0.66, with z along the axis of Vzz. These counts move charge from anions to cations, so they compare only between sites with like neighbours, and to about 0.03 electron. A positive imbalance makes Vzz more positive, but uneven p orbitals, which aren't counted, often outweigh it.", "The remaining notes are on the crystal's structure and ground state.", "The magnetic order is undecided, since the lowest states are too close to rank with confidence.", "The gap depends on the order: in r²SCAN+U and on the same k-points, another state, with opposed spins and no net moment, has a gap that is 0.12 eV wider.", "The electrons with a U may settle in several states, and this is the lowest that a search found in this cell."]}, "run_times": {"this_property": ["r²SCAN+U single point with electric field gradients (11 atoms, 240 k-points, spin-polarised): 10 s on 16 vCPUs (AMD EPYC).", "r²SCAN+U single point (11 atoms, 240 k-points, spin-polarised): 26 s on 16 vCPUs (Intel Xeon).", "Together these used 9.6 vCPU-minutes."]}}